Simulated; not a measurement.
{"formula": "Ag2GeTe2S", "space_group": "Cmc2_1", "property": "Pockels effect", "method": {"name": "r²SCAN perturbation theory for χ⁽²⁾, the Raman tensors and the Born charges, and r²SCAN+rVV10 finite displacements for the vibrations at Γ, in a clamped cell at 0 K and at low optical frequency", "program": "The DFT code, with our own scripts for combining those by Veithen, Gonze and Ghosez's formula", "known_error": "The error of these figures isn't known, since our tests against measurement counted no such run."}, "notes": ["The values leave out spin–orbit coupling.", "The remaining notes are on the crystal's structure and ground state.", "r²SCAN+rVV10 puts Cu's and Ag's filled d levels too high, so such a compound's gap is typically 0.6 to 1.1 eV too narrow, and can close."], "caution": "Some of these results are doubtful; see the notes after them.", "values": {"largest_r_pm_per_V": null, "largest_n3r_pm_per_V": null, "largest_n3r_over_the_permittivity_along_the_field_pm_per_V": null}, "structure": {"cell": {"a": 13.102, "b": 7.352, "c": 6.824}, "sites": [["Ag", "8b", 0.1386, 0.1679, 0], ["Ge", "4a", 0, 0.355, 0.4977], ["Te", "8b", 0.1633, 0.1932, 0.3988], ["S", "4a", 0, 0.3616, 0.8517]], "relaxed_in": "r²SCAN+rVV10", "starting_structure": "a calculated one from the Alexandria database"}, "ground_state": {"method": "r²SCAN+rVV10", "program": "dft", "energy_above_hull_meV_per_atom": 59, "magnetic_order": "none"}, "notes_on_the_results": {"notes": ["This run failed a check, so its figures are only in these notes, as calculated, and aren't given as values. In r²SCAN+rVV10 the gap is only 0.24 eV, under our limit of 0.3 eV, below which a response of third order may be far off. In r²SCAN+rVV10 the least direct gap is only 0.47 eV, under our limit of 0.7 eV, below which a response of third order depends strongly on the gap, and may not be converged.", "The electrons' response keeps r²SCAN's own gap, which is about 0.3 eV on its k-mesh, though a mesh can miss the band edges. The cell is clamped, as above its acoustic resonances, so the part that a piezoelectric strain adds is left out.", "r in pm/V, with its electrons' and its ions' parts in brackets, and x, y and z along a, b and c: r₃₃ = −16.8 (−13.0, −3.80), r₁₃ = +8.60 (+7.31, +1.29), r₅₁ = +8.24 (+6.90, +1.34), r₂₃ = +7.68 (+6.00, +1.68), r₄₂ = +6.34 (+5.13, +1.20), and symmetry gives the rest.", "The largest coefficient for any polarisation of the light and direction of the field is 16.8 pm/V, for light polarised along c and a field along c. The clamped permittivity along that field is 17.3.", "Of that coefficient, taken as positive, the electrons give +13.0 pm/V and the ions +3.80. The ions' largest parts come from the vibrations at 128 cm⁻¹ (+1.69 pm/V, with its kinetic energy 64% on Te and 30% on Ag), 135 cm⁻¹ (+0.96 pm/V, with 61% on Te and 34% on Ag) and 298 cm⁻¹ (+0.46 pm/V, with 80% on S and 18% on Ge).", "The electrons' refractive index n at low frequency is 3.477 for light polarised along a, 3.311 along b and 3.580 along c. A field E changes the refractive index n by −n³rE/2.", "The product n³r reaches 770 pm/V, for about the same light and field as r.", "The ratio of n³r to the clamped permittivity along the field reaches 44.5 pm/V, for about the same light and field as r."]}, "run_times": {"this_property": ["r²SCAN DFPT Raman tensors and χ⁽²⁾ with their ground state (12 atoms, 36 k-points, 392-point k-mesh for the density and further k-points of its own for the field's response): 64 min on 16 vCPUs (AMD EPYC).", "r²SCAN+rVV10 finite-difference Γ-point phonons with their ground state (12 atoms, 120 k-points): 3.7 min on 16 vCPUs (AMD EPYC).", "r²SCAN DFPT permittivity and Born charges with their ground state (12 atoms, 120 k-points, further k-points of its own for the field's response): 9.4 min on 4 vCPUs (Intel Xeon 6975P-C).", "Together these used 19 vCPU-hours."]}}